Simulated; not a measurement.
{"formula": "Bi3MnO7", "space_group": "Pm", "property": "magnetic ordering temperature, exchange couplings and magnons", "method": {"name": "r²SCAN linear response, with a classical Monte Carlo", "program": "The DFT code and UppASD 6.0.2"}, "notes": ["These values belong to the calculated collinear order, which may well not be the real one, and another order would have others.", "The spins are turned slightly, with all the electrons free to relax, and the energy is mapped on E = −Σ J e·e over pairs of unit vectors, so a positive J favours parallel spins.", "The magnons are from linear spin-wave theory without anisotropy.", "The response leaves out the U with which the crystal was relaxed.", "The Curie–Weiss temperature is much rougher than an ordering temperature, and can have the wrong sign where couplings compete.", "A coupling's neighbours are the number of such pairs that an atom of its first site has, on average.", "With the same couplings, quantum spins S would have mean-field and Curie–Weiss temperatures (S + 1)/S times as large as these classical ones.", "The values leave out spin–orbit coupling.", "The remaining notes are on the crystal's structure and ground state.", "In our tests on oxides, the gap in r²SCAN with a U missed measured ones by 0.5 eV on average, and was about as often too wide as too narrow.", "r²SCAN+U can choose the wrong magnetic order, or give one to a crystal that really has none."], "caution": "The crystal's structure or ground state is in some doubt; see the notes after the results.", "values": {"neel_temperature_K": 43, "mean_field_temperature_K": 67, "curie_weiss_temperature_K": -4.7, "model_keeps_the_order": true, "magnon_bandwidth_meV": 17, "fastest_magnon_speed_km_per_s": 4.6, "slowest_magnon_speed_km_per_s": 2.7, "mean_spins_with_what_they_induce_μB": {"Mn": 2.97}, "chief_couplings": [{"pair": "Mn–Mn", "distance_Å": 3.62, "neighbours": 1, "spins": "parallel", "J_meV": 6.0}, {"pair": "Mn–Mn", "distance_Å": 3.83, "neighbours": 1, "spins": "opposed", "J_meV": -5.71}, {"pair": "Mn–Mn", "distance_Å": 6.58, "neighbours": 2, "spins": "opposed", "J_meV": -0.61}, {"pair": "Mn–Mn", "distance_Å": 7.45, "neighbours": 2, "spins": "opposed", "J_meV": 0.27}, {"pair": "Mn–Mn", "distance_Å": 7.61, "neighbours": 2, "spins": "parallel", "J_meV": 1.01}, {"pair": "Mn–Mn", "distance_Å": 7.82, "neighbours": 2, "spins": "opposed", "J_meV": -0.89}]}, "structure": {"cell": {"a": 6.487, "b": 7.452, "c": 6.576, "beta": 106.5}, "sites": [["Bi", "1a", 0, 0, 0], ["Bi", "1a", 0.4125, 0, 0.5178], ["Bi", "1b", 0.4147, 0.5, 0.5872], ["Bi", "1b", 0.923, 0.5, 0.014], ["Bi", "2c", 0.8635, 0.2435, 0.4503], ["Mn", "2c", 0.4406, 0.2568, 0.0296], ["O", "1a", 0.0234, 0, 0.3417], ["O", "1a", 0.3844, 0, 0.0758], ["O", "1a", 0.768, 0, 0.6178], ["O", "1b", 0.0367, 0.5, 0.3376], ["O", "1b", 0.4772, 0.5, 0.9599], ["O", "1b", 0.7731, 0.5, 0.694], ["O", "2c", 0.1381, 0.2891, 0.9887], ["O", "2c", 0.3916, 0.2173, 0.7351], ["O", "2c", 0.5145, 0.2882, 0.3333], ["O", "2c", 0.7539, 0.2448, 0.0814]], "relaxed_in": "r²SCAN+U (U = 1.7 eV on Mn)", "starting_structure": "a calculated one from the Alexandria database"}, "ground_state": {"method": "r²SCAN+U", "program": "dft", "energy_above_hull_meV_per_atom": 54, "magnetic_order": "antiferromagnetic", "kind_of_order_is_decided_in_this_method": null}, "notes_on_the_results": {"notes": ["In this calculation it is an insulator.", "All of one atom's couplings add up to: Mn +17.3 meV. In such a sum each counts as positive where it favours this order. The model fades them out between 7 and 14 Å, and each sum is of the faded ones, though the chief couplings are given whole. In the model, parallel spins lie 9.3 meV per spin above this order, with the structure held.", "In the model this order is stable against every small turn, so no spiral, canting or other order lies lower.", "The response is on a k-mesh of 45 points, with a smearing of 0.05 eV.", "For Cr, Mn, Fe and Ni, r²SCAN's couplings are usually too strong (judging by Alaei et al., arXiv:2504.15764). Classical spins order too low, which partly hides that in the temperature.", "The remaining notes are on the crystal's structure and ground state.", "Whether the kind of order is decided isn't given, since it didn't pass our checks.", "The crystal's relaxation began in space group C222_1 with 22 atoms in the primitive cell, and didn't keep that symmetry.", "Against the structure on which the magnetic orders were first compared, the lowest one's relaxation strains the crystal by up to 1.9% and shifts atoms by up to 0.87 Å.", "The ground state's band edges weren't searched for again with spin–orbit coupling, so its gap with that may be too wide."]}, "run_times": {"this_property": ["r²SCAN single point (44 atoms, 36 k-points, spin-polarised, light settings): 34 s on 16 vCPUs (AMD EPYC).", "r²SCAN single point with exchange couplings (44 atoms, 45 k-points, spin-polarised): 23 min on 16 vCPUs (Intel Xeon).", "UppASD, classical Heisenberg Monte Carlo temperature scan with the model's ground state and spin waves (4 spins and 164 couplings per cell, supercells of some thousands of spins): 63 s on 2 vCPUs (AMD EPYC).", "Together these used 6.4 vCPU-hours."]}}